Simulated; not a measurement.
{"formula": "MgAu2Ge", "space_group": "P2_1/m", "property": "orbital make-up of the electronic states", "method": {"name": "r²SCAN, with Löwdin's projections of the states", "program": "our DFT code", "known_error": "In our tests on 61 crystals, our DFT code and VASP agreed within 0.05 eV on a centre and 1 point on a share nine times in ten, but another choice of orbitals often changes a share by 10 to 60% of itself, and typically moves a centre by 0.1 eV, or by 0.3 for an early metal's d and 0.7 for a metal's p."}, "notes": ["Our DFT code projects the states on free atoms' orbitals, made orthogonal by Löwdin's method, and our own script averages over energy, so counts and shares are approximate.", "A shell's centre is the mean energy of the middle 80% of its filled states, over all its element's atoms, and its marks are the means around their 10% and 90% points. Its count includes its share of the bonds, so a formally empty shell has one too.", "Energies are from the Fermi level, and states are counted down to −12 eV, or −17 for Ge 4s and Ge 4p. A shell may have gaps between its marks, so its centre is a mean and needn't be a level. Weight in a distant band can pull a mark far out, and the centre too.", "Densities of states are of both spins, and are converged to about 5%, except beside narrow peaks and in dips. Those at the Fermi level are averaged over about 0.1 eV, so beside a steep edge they take in its tail.", "The rest of the states lies in shells that aren't named, such as most elements' outer s, or in no orbital, as between the atoms. Most metals' empty p shells aren't projected on, so their neighbours' counts and shares take in part of that weight.", "These states are calculated without spin–orbit coupling, which would split Au 5d."], "structure": {"cell": {"a": 3.57, "b": 7.028, "c": 6.082, "beta": 106.26}, "sites": [["Mg", "2e", 0.0309, 0.25, 0.0633], ["Au", "4f", 0.3855, 0.044, 0.7617], ["Ge", "2e", 0.7628, 0.25, 0.5115]], "relaxed_in": "r²SCAN", "starting_structure": "a calculated one from the Alexandria database"}, "values": {"filled_shells": {"Au 5d": {"electrons_per_atom": 9.7, "centre_eV": -5.19, "lower_mark_eV": -6.5, "upper_mark_eV": -3.6}, "Ge 4s": {"electrons_per_atom": 1.8, "centre_eV": -8.59, "lower_mark_eV": -11.1, "upper_mark_eV": -2.1}, "Ge 4p": {"electrons_per_atom": 3.2, "centre_eV": -3.82, "lower_mark_eV": -7.2, "upper_mark_eV": -0.5}}, "states_at_the_fermi_level_per_eV_per_atom": 0.3, "mean_states_per_eV_per_atom_in_ranges_from_the_fermi_level": {"−1.5 to 0 eV": 0.31, "−0.3 to 0 eV": 0.32, "0 to 0.3 eV": 0.32, "0 to 1.5 eV": 0.31}, "shares_at_the_fermi_level_percent": {"Ge 4p": 46, "Au 5d": 14, "Ge 4s": 6, "the rest": 34}, "states_at_the_fermi_level_per_eV_per_atom_of_its_element": {"Au 5d": 0.085, "Ge 4s": 0.067, "Ge 4p": 0.56}}, "ground_state": {"method": "r²SCAN", "program": "our DFT code", "energy_above_hull_meV_per_atom": 124, "magnetic_order": "none"}, "notes_on_the_results": {"notes": ["Within 1.5 eV of the Fermi level the density of states, per eV and atom and averaged over about 0.1 eV, is highest (0.39) at −0.40 eV. Within 1.5 eV of the Fermi level it is lowest (0.24) at +0.65 eV."]}, "run_times": {"this_property": ["Our DFT code, r²SCAN single point with density of states (8 atoms, 300 k-points, 2,090-point k-mesh for the density of states): 26 s on 16 vCPUs (AMD EPYC)."]}}